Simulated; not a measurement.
{"formula": "NiRhIr2", "space_group": "Pmm2", "property": "altermagnetism and spin splitting", "method": {"name": "r²SCAN", "program": "dft", "known_error": "Its classing of a given order agreed with a second analysis for all 137 antiferromagnets in our tests, so it is as sure as the calculated order and structure."}, "notes": ["In the calculated order, spins are opposed in all of the Ni–Ni pairs at 2.69 Å and in none at 3.73 Å. The real crystal's pattern can be another.", "The values leave out spin–orbit coupling."], "caution": "The crystal's structure or ground state is in some doubt; see the notes after the results.", "structure": {"cell": {"a": 2.69, "b": 3.732, "c": 5.283}, "sites": [["Ni", "1a", 0, 0, 0], ["Rh", "1d", 0.5, 0.5, 0.2446], ["Ir", "1a", 0, 0, 0.5045], ["Ir", "1d", 0.5, 0.5, 0.756]], "relaxed_in": "r²SCAN", "starting_structure": "a calculated one from the Alexandria database"}, "values": {"is_altermagnet": false, "largest_spin_moment_within_a_sphere_μB": 0.43}, "ground_state": {"method": "r²SCAN", "program": "dft", "energy_above_hull_meV_per_atom": 28, "magnetic_order": "antiferromagnetic", "kind_of_order_is_decided_in_this_method": false}, "notes_on_the_results": {"notes": ["It isn't an altermagnet, since a translation takes one spin's atoms to the other's, which makes the two spins' bands the same at every k-point. None of the orders that were searched is one.", "The remaining notes are on the crystal's structure and ground state.", "The magnetic order is undecided, since the lowest states are too close to rank with confidence. DFT often gives a metal weak moments that the real one lacks, so this one's may not be real."]}}